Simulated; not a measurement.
{"formula": "CuZrTe2", "space_group": "P2_1/m", "property": "relaxed structure and formation energy", "method": {"name": "r²SCAN+rVV10", "program": "dft", "known_error": "On compounds with a large volume per atom in our tests, it missed measured formation enthalpies by 0.06 eV per atom and volumes by 1.7% on average. Its competing phases and elements may have used any of our builds. Put on one zero, their energies agreed within 0.13 meV per atom in nine of ten, but about one magnetic run in fifty ended in another state."}, "notes": ["A learned potential took the relaxation's first steps, and DFT finished it. No distortion of lower symmetry was looked for, except any that an order of spins or orbitals brings, so the crystal may be unstable against one.", "The values with spin–orbit coupling rest on a further run, with no atom moved and the spins started along c. All the others leave it out.", "The hull is built from a list of measured and predicted phases of these elements, in the same method. Most of those were relaxed by a learned potential and then loosely by DFT, which in a few left the potential's cell as it was.", "In our tests the cohesive energies of 22 transition metals missed by 0.4 eV per atom on average, and a compound carries its elements' errors in proportion.", "The states at the Fermi level are averaged over about 0.1 eV.", "A label such as Te1 counts that element's sites, in the structure's order.", "The formation energy is relative to fcc Cu, ω-Zr (lower in r²SCAN+rVV10 than its usual form) and trigonal Te.", "Our list of phases has no other structure of this formula, so none was compared."], "caution": "Some of these results are doubtful; see the notes after them.", "structure": {"cell": {"a": 7.066, "b": 4, "c": 7.407, "beta": 109.02}, "sites": [["Cu", "2e", 0.1022, 0.25, 0.0936], ["Zr", "2e", 0.2989, 0.25, 0.5064], ["Te", "2e", 0.002, 0.25, 0.7253], ["Te", "2e", 0.4931, 0.25, 0.2192]], "relaxed_in": "r²SCAN+rVV10", "before_relaxation": {"source": "a calculated one from the Alexandria database", "space_group": "P2_1/m", "cell": {"a": 7.144, "b": 4.003, "c": 7.475, "beta": 108.84}, "sites": [["Cu", "2e", 0.1053, 0.25, 0.093], ["Zr", "2e", 0.2996, 0.25, 0.5049], ["Te", "2e", 0.0018, 0.25, 0.7227], ["Te", "2e", 0.495, 0.25, 0.2202]]}}, "values": {"formation_energy_eV_per_atom": -0.7, "energy_above_hull_meV_per_atom": 93, "cohesive_energy_eV_per_atom": 4.48, "band_gap_eV": 0.0, "states_at_fermi_level_per_eV_per_atom": 0.35, "unenhanced_sommerfeld_coefficient_mJ_per_K2_per_mol_of_atoms": 0.83, "density_g_per_cm3": 6.88, "volume_Å3_per_atom": 24.74, "magnetic_order": "antiferromagnetic", "kind_of_order_is_decided_in_this_method": true, "net_moment_μB_per_formula_unit": 0.0, "formation_energy_with_spin_orbit_eV_per_atom": -0.692, "band_gap_with_spin_orbit_eV": 0.0, "states_at_fermi_level_with_spin_orbit_per_eV_per_atom": 0.37, "dimensions_of_bonding": 3, "is_polar": false, "nearest_neighbours_Å": {"Cu–Te": 2.59, "Zr–Te": 2.88}, "neighbours": {"Cu": "4 Te (1 at 2.59, 1 at 2.61 and 2 at 2.64 Å), 2 Cu at 2.59 Å and 1 Zr at 2.92 Å [CuTe₄ tetrahedron, angles 98 to 121°]", "Zr": "6 Te at 2.88 to 3.04 Å, 1 Cu at 2.92 Å and 2 Zr at 3.50 Å [ZrTe₆ octahedron, angles 80 to 105°]", "Te1": "3 Cu (1 at 2.59 and 2 at 2.64 Å) and 3 Zr (2 at 3.01 and 1 at 3.04 Å)", "Te2": "1 Cu at 2.61 Å and 3 Zr (1 at 2.88 and 2 at 2.89 Å)"}, "lowest_mixture_of_other_formulas": [{"formula": "ZrTe2", "space_group": "P-3m1", "share_of_atoms": 0.75, "formation_energy_eV_per_atom": -1.057, "structure_is_from": "the Materials Project"}, {"formula": "Cu", "share_of_atoms": 0.25}], "energy_above_that_mixture_meV_per_atom": 93}, "notes_on_the_results": {"notes": ["Through its 4 Te, Cu shares a face with 1 Zr, edges with 2 Cu, and corners with 2 Cu (Cu–Te–Cu 98°) and 9 Zr. Through its 6 Te, Zr shares a face with 1 Cu, edges with 6 Zr, and corners with 9 Cu.", "DFT often gives a metal weak moments that the real one lacks, so this one's may not be real.", "In its magnetic order, a distortion strains the crystal by up to 0.4% and shifts atoms by up to 0.06 Å, which is averaged out in the structure that is given. Before that averaging, Zr has 6 Te at 2.88 to 3.04 Å."]}, "run_times": {"relaxation_and_ground_state": ["The learned potential PET-MAD, first guess at the structure, which DFT may not use (8 atoms): 14 s on 4 vCPUs (AMD EPYC).", "r²SCAN+rVV10 single point, 2 runs (8 atoms): 9 s (168 k-points, light settings) and 16 s (50 k-points, spin-polarised) on 4 vCPUs (AMD EPYC).", "r²SCAN+rVV10 single point, 19 runs (spin-polarised): from 7 s (8 atoms, 180 k-points, light settings) to 35 s (16 atoms, 100 k-points, light settings) on 16 vCPUs, summing to 5.1 min.", "r²SCAN+rVV10 relaxation, 5 runs (spin-polarised): from 25 s (8 atoms, 200 k-points, 6 steps) to 79 s (16 atoms, 240 k-points, 5 steps) on 16 vCPUs (AMD EPYC), summing to 4.2 min.", "r²SCAN+rVV10 single point (16 atoms, 100 k-points, spin-polarised, light settings): 56 s on 16 vCPUs (AMD EPYC).", "r²SCAN+rVV10 single point with band energies (16 atoms, 240 k-points, bands at 319 k-points, spin-polarised): 1.9 min on 16 vCPUs (AMD EPYC).", "r²SCAN+rVV10 single point with density of states (16 atoms, 48 k-points, 384-point k-mesh for the density of states, spin-polarised): 43 s on 16 vCPUs (AMD EPYC).", "r²SCAN+rVV10+SOC single point with density of states (16 atoms, 48 k-points, 384-point k-mesh for the density of states): 2.0 min on 16 vCPUs (AMD EPYC).", "Together these used 4.0 vCPU-hours."]}}